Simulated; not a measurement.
{"formula": "MgNiCuSn", "space_group": "F-43m", "property": "relaxed structure and formation energy", "method": {"name": "r²SCAN", "program": "dft", "known_error": "On alloys and other crystals with few anions or none in our tests, it missed measured formation enthalpies by 0.05 eV per atom and volumes by 1.5% on average. Its competing phases and elements may have used any of our builds. Put on one zero, their energies agreed within 0.13 meV per atom in nine of ten, but about one magnetic run in fifty ended in another state."}, "notes": ["A learned potential took the relaxation's first steps, and DFT finished it. No distortion of lower symmetry was looked for, except any that an order of spins or orbitals brings, so the crystal may be unstable against one.", "The values with spin–orbit coupling rest on a further run, with no atom moved. All the others leave it out.", "The hull is built from a list of measured and predicted phases of these elements, in the same method. Most of those were relaxed by a learned potential and then loosely by DFT, which in a few left the potential's cell as it was.", "In our tests the cohesive energies of 22 transition metals missed by 0.4 eV per atom on average, and a compound carries its elements' errors in proportion.", "The states at the Fermi level are averaged over about 0.1 eV.", "Our list of phases has no other structure of this formula, so none was compared.", "r²SCAN puts grey tin, the reference for Sn, about 0.1 eV per atom too far below white tin, the metal (against the real difference in Mehl et al., arXiv:2010.07168). So a metal's formation energy can be about 0.1 eV too high for each Sn atom, as our fit to measured intermetallics also finds, with a wide scatter. That changes its energy above the hull only where elemental Sn is a competing phase."], "structure": {"cell": {"a": 6.207}, "sites": [["Mg", "4a", 0, 0, 0], ["Ni", "4c", 0.25, 0.25, 0.25], ["Cu", "4d", 0.75, 0.75, 0.75], ["Sn", "4b", 0.5, 0.5, 0.5]], "relaxed_in": "r²SCAN", "before_relaxation": {"source": "a calculated one from the Open Quantum Materials Database", "space_group": "F-43m", "cell": {"a": 6.255}, "sites": [["Mg", "4a", 0, 0, 0], ["Ni", "4c", 0.25, 0.25, 0.25], ["Cu", "4d", 0.75, 0.75, 0.75], ["Sn", "4b", 0.5, 0.5, 0.5]]}}, "values": {"formation_energy_eV_per_atom": -0.14, "energy_above_hull_meV_per_atom": 77, "cohesive_energy_eV_per_atom": 3.52, "band_gap_eV": 0.0, "states_at_fermi_level_per_eV_per_atom": 0.28, "unenhanced_sommerfeld_coefficient_mJ_per_K2_per_mol_of_atoms": 0.66, "density_g_per_cm3": 7.37, "volume_Å3_per_atom": 14.94, "magnetic_order": "none", "formation_energy_with_spin_orbit_eV_per_atom": -0.138, "band_gap_with_spin_orbit_eV": 0.0, "states_at_fermi_level_with_spin_orbit_per_eV_per_atom": 0.28, "dimensions_of_bonding": 3, "is_polar": false, "nearest_neighbours_Å": {"Cu–Sn": 2.69, "Mg–Ni": 2.69, "Ni–Sn": 2.69}, "neighbours": {"Mg": "4 Ni at 2.69 Å, 4 Cu at 2.69 Å and 6 Sn at 3.10 Å", "Ni": "4 Sn at 2.69 Å, 4 Mg at 2.69 Å and 6 Cu at 3.10 Å", "Cu": "4 Sn at 2.69 Å, 4 Mg at 2.69 Å and 6 Ni at 3.10 Å", "Sn": "4 Ni at 2.69 Å, 4 Cu at 2.69 Å and 6 Mg at 3.10 Å"}, "lowest_mixture_of_other_formulas": [{"formula": "Mg2Ni3Sn2", "space_group": "R3m", "share_of_atoms": 0.438, "formation_energy_eV_per_atom": -0.277, "structure_is_from": "OQMD"}, {"formula": "MgCu4Sn", "space_group": "F-43m", "share_of_atoms": 0.375, "formation_energy_eV_per_atom": -0.118, "structure_is_from": "the Materials Project"}, {"formula": "MgNiSn", "space_group": "Pnma", "share_of_atoms": 0.188, "formation_energy_eV_per_atom": -0.274, "structure_is_from": "Alexandria"}], "energy_above_that_mixture_meV_per_atom": 77}, "notes_on_the_results": {"notes": ["The formation energy is relative to hcp Mg, ferromagnetic fcc Ni, fcc Cu and grey Sn.", "No lower state came from starting with parallel spins."]}, "run_times": {"relaxation_and_ground_state": ["The learned potential PET-OMat, first guess at the structure, which DFT may not use (4 atoms): 8 s on 4 vCPUs (Intel Xeon).", "r²SCAN single point, 4 runs (4 atoms): from 7 s (8×8×8 k-mesh, light settings) to 10 s (8×8×8 k-mesh, spin-polarised, light settings) on 4 vCPUs (Intel Xeon), summing to 34 s.", "r²SCAN relaxation, 2 runs (4 atoms): 9 s (9×9×9 k-mesh, 4 steps) and 27 s (15×15×15 k-mesh, 5 steps) on 4 vCPUs (Intel Xeon).", "r²SCAN single point with band energies (4 atoms, 9×9×9 k-mesh, bands at 132 k-points): 13 s on 4 vCPUs (Intel Xeon).", "r²SCAN single point with density of states (4 atoms, 13×13×13 k-mesh): 14 s on 4 vCPUs (Intel Xeon).", "r²SCAN+SOC single point with density of states (4 atoms, 13×13×13 k-mesh): 13 s on 16 vCPUs (Intel Xeon).", "Together these used 10 vCPU-minutes."]}}